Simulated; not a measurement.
{"formula": "ScAu2Sn", "space_group": "Cmcm", "property": "relaxed structure and formation energy", "method": {"name": "r²SCAN", "program": "our DFT code", "known_error": "On alloys and other crystals with few anions or none in our tests, it missed measured formation enthalpies by 0.05 eV per atom and volumes by 1.5% on average. Its competing phases and elements may have used any of our builds. Put on one zero, their energies agreed within 0.13 meV per atom in nine of ten, but about one magnetic run in fifty ended in another state."}, "notes": ["A learned potential took the relaxation's first steps, and DFT finished it. No distortion of lower symmetry was looked for, except any that an order of spins or orbitals brings, so the crystal may be unstable against one.", "The values with spin–orbit coupling rest on a further run, with no atom moved. All the others leave it out. In our tests on six compounds, our DFT code and VASP differed by 0.01 eV per atom on average in the coupling's effect on the formation energy.", "The hull is built from a list of measured and predicted phases of these elements, in the same method. Most of those were relaxed by a learned potential and then loosely by DFT, which in a few left the potential's cell as it was.", "In our tests the cohesive energies of 22 transition metals missed by 0.4 eV per atom on average, and a compound carries its elements' errors in proportion.", "The states at the Fermi level are averaged over about 0.1 eV.", "The formation energy is relative to hcp Sc (ferromagnetic in r²SCAN, unlike the real metal; the moments lower that metal by about 40 meV per Sc atom), fcc Au and grey Sn.", "r²SCAN puts grey tin, the reference for Sn, about 0.1 eV per atom too far below white tin, the metal (against the real difference in Mehl et al., arXiv:2010.07168). So a metal's formation energy can be about 0.1 eV too high for each Sn atom, as our fit to measured intermetallics also finds, with a wide scatter. That changes its energy above the hull only where elemental Sn is a competing phase."], "structure": {"cell": {"a": 3.615, "b": 12.615, "c": 7.16}, "sites": [["Sc", "4c", 0, 0.0328, 0.25], ["Au", "8f", 0, 0.3912, 0.0414], ["Sn", "4c", 0, 0.76, 0.25]], "relaxed_in": "r²SCAN", "before_relaxation": {"source": "a calculated one from the Alexandria database", "space_group": "Cmcm", "cell": {"a": 3.575, "b": 12.847, "c": 7.257}, "sites": [["Sc", "4c", 0, 0.0318, 0.25], ["Au", "8f", 0, 0.3916, 0.0411], ["Sn", "4c", 0, 0.7576, 0.25]]}}, "values": {"formation_energy_eV_per_atom": -0.595, "energy_above_hull_meV_per_atom": 84, "cohesive_energy_eV_per_atom": 4.13, "band_gap_eV": 0.0, "states_at_fermi_level_per_eV_per_atom": 0.27, "unenhanced_sommerfeld_coefficient_mJ_per_K2_per_mol_of_atoms": 0.62, "density_g_per_cm3": 11.34, "volume_Å3_per_atom": 20.41, "magnetic_order": "none", "formation_energy_with_spin_orbit_eV_per_atom": -0.614, "band_gap_with_spin_orbit_eV": 0.0, "states_at_fermi_level_with_spin_orbit_per_eV_per_atom": 0.27, "dimensions_of_bonding": 3, "is_polar": false, "nearest_neighbours_Å": {"Au–Au": 2.81, "Au–Sn": 2.83, "Sc–Au": 2.92}, "neighbours": {"Sc": "8 Au (4 at 2.92 and 4 at 2.95 Å), 3 Sn (2 at 3.39 and 1 at 3.44 Å) and 4 Sc (2 at 3.62 and 2 at 3.67 Å)", "Au": "2 Au at 2.81 and 2.99 Å, 3 Sn (1 at 2.83 and 2 at 2.87 Å) and 4 Sc (2 at 2.92 and 2 at 2.95 Å)", "Sn": "6 Au (2 at 2.83 and 4 at 2.87 Å) and 3 Sc (2 at 3.39 and 1 at 3.44 Å)"}, "shortest_distances_of_other_pairs_Å": {"Sn–Sn": 3.62}, "lowest_mixture_of_other_formulas": [{"formula": "ScAu2", "space_group": "I4/mmm", "share_of_atoms": 0.375, "formation_energy_eV_per_atom": -0.874, "structure_is_from": "the Materials Project"}, {"formula": "ScAuSn", "space_group": "F-43m", "share_of_atoms": 0.375, "formation_energy_eV_per_atom": -0.852, "structure_is_from": "the Materials Project"}, {"formula": "AuSn", "space_group": "P6_3/mmc", "share_of_atoms": 0.25, "formation_energy_eV_per_atom": -0.13, "structure_is_from": "the Materials Project"}], "energy_above_that_mixture_meV_per_atom": 84}, "notes_on_the_results": {"notes": ["Another structure of this formula, one built by analogy with a form of YAu₂Sn, in space group Fm-3m, lies 23 meV per atom above the crystal.", "No lower state came from starting with parallel spins."]}, "run_times": {"relaxation_and_ground_state": ["The learned potential PET-MAD, first guess at the structure, which DFT may not use (8 atoms): 10 s on 4 vCPUs (Intel Xeon).", "Our DFT code, r²SCAN single point, 5 runs (8 atoms): from 7 s (240 k-points, light settings) to 19 s (540 k-points) on 4 vCPUs (AMD EPYC), summing to 70 s.", "Our DFT code, r²SCAN relaxation, 2 runs (8 atoms): 9 s (270 k-points, 6 steps) and 14 s (540 k-points, 5 steps) on 16 vCPUs.", "Our DFT code, r²SCAN single point with band energies (8 atoms, 288 k-points, bands at 244 k-points): 10 s on 16 vCPUs (AMD EPYC).", "Our DFT code, r²SCAN single point with density of states (8 atoms, 108 k-points, 864-point k-mesh for the density of states): 12 s on 4 vCPUs (AMD EPYC).", "Our DFT code, r²SCAN+SOC single point with density of states (8 atoms, 108 k-points, 864-point k-mesh for the density of states): 19 s on 16 vCPUs (AMD EPYC).", "Together these used 20 vCPU-minutes."]}}